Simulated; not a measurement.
{"formula": "SrLaMgTaO6", "space_group": "Pc", "property": "point defect", "of": {"defect": "Tm on La's site"}, "method": {"name": "HSE06 supercell at one k-point, with the atoms held where r²SCAN left them after a search in PBEsol, and corrected for its size, with the 4f electrons of Tm held in the core, as many as Tm³⁺ has", "program": "VASP 6.6.1, with our DFT code for the band gap and the permittivities, and pydefect 0.10.1 for the correction", "known_error": "This sort of defect wasn't checked systematically, but donors' levels deeper than 0.1 eV were 0.3 eV from measured ones on average, and anion vacancies' 0.5 eV; any level at which the 4f shell of Tm gains or loses an electron is missing, and so is any charge that needs one."}, "notes": ["Charges from +2 to −2 were calculated, in a supercell of 80 atoms whose images lie 11.3 Å apart. There, at one mean-value k-point, away from Γ, VASP relaxed 17 defect structures with PBEsol, and then, with r²SCAN, the best at each charge that the defect held. A relaxation stops, often at its first step in the second functional, once it is predicted to gain under 4 meV more in the first or 8 meV in the second, and that gain is counted. One that runs out of steps may have up to 50 meV left. The size correction (after Kumagai and Oba) uses a static permittivity of 23 to 25 by axis.", "An electron that might trap itself beside it wasn't sought.", "The remaining notes are on the crystal's structure and ground state.", "In a wide-gap oxide of Ti, V, Nb, Ta, Mo or W, the gap in r²SCAN is typically 0 to 15% below the measured edge of absorption, by our tests."], "caution": "Some of these results are doubtful; see the notes after them.", "structure": {"cell": {"a": 5.629, "b": 5.666, "c": 9.751, "beta": 125.24}, "sites": [["Sr", "2a", 0, 0.2248, 0], ["La", "2a", 0.4856, 0.2854, 0.4982], ["Mg", "2a", 0.2448, 0.248, 0.7501], ["Ta", "2a", 0.7448, 0.247, 0.2497], ["O", "2a", 0.0004, 0.4804, 0.7882], ["O", "2a", 0.068, 0.0427, 0.2914], ["O", "2a", 0.4407, 0.4652, 0.2169], ["O", "2a", 0.5013, 0.0345, 0.7092], ["O", "2a", 0.5651, 0.2691, 0.0067], ["O", "2a", 0.9074, 0.2355, 0.4943]], "relaxed_in": "r²SCAN", "starting_structure": "a calculated one from the Materials Project"}, "values": {"stable_charges": null, "transition_levels": null}, "ground_state": {"method": "r²SCAN", "program": "our DFT code", "energy_above_hull_meV_per_atom": 0, "magnetic_order": "none"}, "notes_on_the_results": {"notes": ["VASP then ran HSE06 on four of the defect's structures and on the perfect cell, with the atoms held. Those are the states that were stable in r²SCAN or might become so, and the hybrid hasn't tested any other charge. The valence-band top is the perfect cell's highest level, moved by r²SCAN's step from its k-point to the true top, and the gap of 5.8 eV is HSE06's by our DFT code. These values leave out spin–orbit coupling, which narrows the ground state's gap by 0.04 eV.", "Its levels in HSE06 aren't settled, since the study in r²SCAN, with self-interaction taken out, traps a hole on it, and the hybrid binds it less than that study does, and by under 0.6 eV if at all, on a structure from that study.", "Counting from the valence-band top, the study from r²SCAN's energies, in the same gap, has (+2/+1) unsettled at 0.38 eV; (+1/0) at 0.85 eV; (0/−1) at 5.37 eV. That study's energy at a charge of +1 isn't plain r²SCAN's, whose self-interaction tends to spread a carrier. The trapped hole's energy is taken from its orbital, as calculated in the same structure without that carrier. Not all of that study's levels are settled.", "These further numbers aren't settled. By HSE06's own states, at +2, +1, 0 and −1, the metastable (+1/0) lies 0.50 eV above the valence-band top, (+2/0) lies 0.69 eV above the valence-band top and (0/−1) lies 0.37 eV below the conduction-band bottom."]}, "run_times": {"this_property": ["Our DFT code, r²SCAN single point (20 atoms, 36 k-points): 13 s on 4 vCPUs (Intel Xeon).", "Our DFT code, HSE06 single point with band energies (20 atoms, 24 k-points, bands at 2 k-points): 91 s on 16 vCPUs (AMD EPYC).", "Our DFT code, r²SCAN single point with band energies (20 atoms, 80 k-points, bands at 4 k-points): 25 s on 4 vCPUs (Intel Xeon).", "Our DFT code, r²SCAN DFPT Γ-point phonons, permittivity and Born charges with their ground state (20 atoms, 36 k-points, further k-points of its own for the field's response): 65 s on 16 vCPUs (AMD EPYC).", "pydefect, finite-size charge corrections, 27 runs: 2 to 4 s each on 4 vCPUs, summing to 66 s.", "Its runs, timed or not, include those on the perfect crystal, and the semilocal search for the defect's structures."]}}